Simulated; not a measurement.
{"formula": "ZnTe", "space_group": "F-43m", "property": "sound speeds, the Debye temperature, and rough estimates of the thermal conductivity", "method": {"name": "Christoffel's equation for sound, starting from the crystal as relaxed in revPBE", "program": "dft", "run_in": "revPBE", "by_quantity": ["Debye temperature, longitudinal speed of sound, transverse speed of sound: revPBE, from the elastic constants"], "in_general": "The elastic constants, from strained cells in the ground state's own method, give the speeds and the Debye temperature. Cahill's model gives the conductivity of a glass, and Slack's formula a rough one for the crystal, with no scattering calculated and the anharmonicity guessed from Poisson's ratio. In our test on 51 measured crystals, with r²SCAN's elastic constants, Slack's was typically off by a factor of 2.6, either way. The ground state's own program gives the stresses. Our own scripts fit the elastic constants to them, and apply the published formulas."}, "values": {"longitudinal_sound_speed_of_a_polycrystal_in_km/s": 3.59, "shear_sound_speed_of_a_polycrystal_in_km/s": 2.02, "Debye_mean_of_the_sound_speeds_in_km/s": 2.23, "highest_sound_speed_in_any_direction_in_km/s": 3.82, "lowest_sound_speed_in_any_direction_in_km/s": 1.66, "acoustic_impedance_of_a_polycrystal_in_MRayl": 18.9, "Debye_temperature_from_the_elastic_constants_in_K": 213, "least_lattice_thermal_conductivity_at_300_K_by_Cahill's_model_in_W/(m_K)": 0.42, "lattice_thermal_conductivity_at_300_K_by_Slack's_formula_in_W/(m_K)": 7.7}, "structure": {"cell": {"a": 6.242}, "sites": [["Zn", "4a", 0, 0, 0], ["Te", "4c", 0.25, 0.25, 0.25]], "relaxed_in": "revPBE", "starting_structure": "a measured one from the Crystallography Open Database"}, "notes_on_the_results": {"notes": ["Sound, from the elastic constants by the DFT code's revPBE: in a polycrystal 3.59 km/s lengthwise and 2.02 in shear, from a bulk modulus of 39.2 GPa, a shear modulus of 21.6 GPa and a density of 5.27 g/cm³. Its acoustic impedance is 18.9 MRayl.", "The three waves' speeds in km/s are 3.33, 2.32 and 2.32 along a. Over all directions they range from 1.66 to 3.82.", "Debye temperature: 213 K, from a mean speed of 2.23 km/s, which is over the single crystal's directions and weights the slowest waves most.", "Cahill's model gives 0.42 W/(m K) at 300 K for the conductivity that its lattice would have as a glass, which is roughly the least that it could have.", "Slack's formula gives 7.7 W/(m K) at 300 K, for 2 atoms in the primitive cell and a Grüneisen parameter of 1.59, which is only guessed from Poisson's ratio, 0.27. No scattering of phonons was calculated."]}, "run_times": {"this_calculation": ["revPBE relaxation in a fixed cell for the elastic constants, 2 runs (2 atoms, 7×7×7 k-mesh, 3 steps): 5 s each on 4 vCPUs (Intel Xeon)."]}}